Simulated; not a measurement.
{"material": "amorphous SiO₂/largely crystalline HfO₂ with an oxide layer of 50% Lu and 50% Pm", "family": "dipole layers between amorphous silica and largely crystalline hafnia", "design": {"dopant": "Lu", "codopant": "Pm", "share": 50}, "added_cations_1e14_per_cm2": {"Lu": 3.63, "Pm": 3.63}, "method": "Learned potentials made this structure. NEP89 quenched the two films, and PET-MAD relaxed them, and then, with every mass set to 25 u, melted the middle of the stack at 5000 K, held it at 3200 K for 4.5 ps, cooled it to 1400 K in 9 ps and then to 100 K, and relaxed it. r²SCAN in our DFT code at 500 eV (PAW, Γ point, dipole correction) then relaxed it for up to 12 steps, towards 0.12 eV/Å. Atoms tagged 0 stayed where the potentials put them, and those tagged 2 moved as one body. The undoped stacks' and crystalline oxides' values were calculated beforehand in our DFT code, with the same PAW files. A threshold shift is the vacuum step of a blank, which is the same stack with a layer of HfO₂, less this stack's. The learned potential is poor for open 4f shells, so it melted La in place of Pm, and only the DFT relaxation tells the two apart. There Pm is trivalent, with its 4f electrons held in the core, so their levels are left out of the gap.", "check_against_measurements": "This method missed its check: for six elements, differences between mean shifts were 0.32 V off, where 0.25 was allowed and predicting no change gives 0.44. That supports a large change's direction, and not its size. The other quantities are unchecked. No measured shift was compared for Lu. No measured shift was compared for Pm.", "limits": "There is no silicon channel, gate metal or fixed charge, and the layer was put at the interface by hand. The potentials have no explicit long-range electrostatics. PET-MAD's energies favour large dipoles more than r²SCAN's do, so it probably exaggerates differences between layers. The slab's free faces can set its gap. The melt's height is fixed by an assumed volume for each oxide, which the added thickness mostly repeats.", "note": "This is one small glass. Its step scatters from glass to glass by 0.6 to 1.2 V, depending on the layer, so only the mean of many is a prediction. A state's shares are as our DFT code divides it among the atoms, and another division would give other shares.", "caution": "Some of these results are doubtful; see the notes after them.", "zero_of_the_shifts": "The blank only adds HfO₂ to HfO₂, which should shift nothing, yet its vacuum step lies 0.26 ± 0.05 V from that of the stack with no layer, for an unknown cause. So the zero of these shifts is unsure by about that much, and those from the blank were mostly more negative than the measured ones.", "threshold_shift_of_all_cells_V": {"mean": -0.48, "standard_error": 0.073, "cells": 127, "mean_from_the_stack_with_no_layer": -0.215}, "r2SCAN": {"vacuum_step_hafnia_less_silica_eV": -1.708, "slab_gap_eV": 4.022, "highest_filled_state_shares": {"Si": 0.0, "O": 0.91, "Hf": 0.02, "Pm": 0.01, "Lu": 0.06}, "lowest_empty_state_shares": {"Si": 0.0, "O": 0.4, "Hf": 0.6, "Pm": 0.0, "Lu": 0.0}, "threshold_shift_V": 0.316, "largest_force_left_eV_per_angstrom": 0.265, "dopants": {"Lu": {"effective_coordination_number": 5.31, "oxygen_bond_angstrom": 2.225, "share_of_its_oxygens_on_Si": 0.31, "share_of_its_oxygens_on_Hf": 0.56}, "Pm": {"effective_coordination_number": 4.96, "oxygen_bond_angstrom": 2.348, "share_of_its_oxygens_on_Si": 0.3, "share_of_its_oxygens_on_Hf": 0.6}}, "Si_O_Si_bridges": 44, "oxygens_on_one_Si": 8, "O_O_bonds": 0}, "structure_from_the_learned_potentials": {"cell_angstrom": [10.5, 10.5, 29.0], "elements": "Si O O O O O O O O O Si Si O Si O O O O O Si O O Si Si Si O O Si O O O O O Si Si Si Si O O O Si O Si O O Si O Si O O O O O O O Si Si O O Si O Si Si O O Si O O O O O Si Hf Hf O Hf Hf O O O Hf O Hf O O O O O O O O O O O Hf Hf O O O O O O O O O O O Hf O O O Hf O Hf Hf O Hf O O Hf O Hf Hf O O Hf O O Hf O O Hf Hf O Hf O O O Hf O Hf O O Hf O O O O Pm Pm Pm O Lu O Lu O O Lu O Lu O O O Pm", "tags": "01001000000011111010000110011010001111010101011010101011001001100001111011121212221222222221112211222112122112121211121212221112211121211112122111111111111111111111", "positions_angstrom": [[1.001, 0.464, 6.244], [0.95, 9.075, 9.644], [0.733, 9.462, 5.617], [10.414, 1.648, 5.903], [2.289, 5.774, 13.248], [9.079, 9.995, 8.581], [3.467, 5.588, 7.456], [7.79, 6.24, 5.256], [2.524, 7.428, 5.631], [0.857, 7.606, 7.569], [3.625, 1.691, 6.708], [9.263, 5.832, 5.839], [7.856, 2.318, 10.164], [5.233, 6.151, 10.945], [7.84, 4.808, 9.685], [9.856, 8.569, 11.519], [0.263, 6.552, 9.796], [1.061, 4.887, 7.806], [9.096, 1.411, 12.341], [0.24, 6.236, 8.199], [2.949, 3.075, 7.194], [9.174, 3.035, 7.936], [0.988, 7.881, 5.966], [0.588, 7.911, 10.663], [3.943, 3.355, 10.463], [4.939, 6.402, 5.308], [7.831, 2.153, 5.878], [0.166, 1.055, 12.027], [4.757, 4.743, 10.417], [4.55, 7.909, 7.388], [4.858, 2.229, 9.784], [6.599, 3.22, 7.936], [0.977, 0.293, 7.85], [2.572, 4.368, 8.069], [7.895, 2.357, 11.795], [0.115, 10.344, 9.125], [2.704, 2.202, 13.12], [4.294, 7.054, 11.88], [10.41, 6.859, 5.246], [4.527, 5.836, 14.842], [3.802, 6.824, 6.423], [7.52, 8.974, 10.448], [9.294, 2.764, 6.312], [8.683, 6.518, 11.382], [5.089, 1.95, 6.04], [8.314, 8.09, 11.576], [2.649, 3.836, 9.595], [7.906, 3.385, 8.913], [1.178, 2.241, 12.497], [3.947, 0.714, 7.941], [6.591, 1.917, 12.614], [9.305, 6.053, 7.463], [0.177, 0.871, 10.396], [6.349, 5.993, 7.418], [3.591, 2.942, 11.97], [7.868, 5.169, 11.26], [7.565, 9.588, 8.912], [6.233, 4.165, 5.481], [2.851, 3.028, 14.522], [6.339, 5.727, 5.811], [6.504, 0.295, 8.686], [4.966, 0.686, 9.221], [2.876, 7.154, 12.714], [2.498, 0.951, 5.796], [7.126, 8.416, 7.893], [6.422, 2.822, 6.349], [9.533, 4.225, 5.586], [1.818, 7.72, 11.65], [5.696, 7.068, 9.709], [6.454, 5.681, 11.958], [4.622, 10.216, 10.439], [5.906, 7.376, 8.123], [7.197, 0.603, 18.163], [6.667, 1.85, 14.804], [8.368, 3.917, 12.136], [8.87, 7.112, 23.325], [3.321, 5.609, 18.378], [1.866, 8.366, 21.741], [3.553, 9.464, 20.109], [1.869, 0.391, 21.935], [3.619, 9.778, 22.224], [5.368, 8.366, 21.743], [2.634, 4.981, 15.005], [0.122, 5.962, 23.749], [3.619, 3.155, 23.696], [8.869, 5.639, 21.939], [0.119, 8.402, 23.697], [5.367, 3.115, 21.739], [7.115, 3.154, 23.695], [7.118, 8.404, 23.7], [3.62, 0.715, 23.749], [1.81, 6.522, 19.324], [4.02, 2.054, 19.252], [2.608, 6.4, 16.567], [3.619, 4.527, 22.224], [0.119, 9.776, 22.227], [6.935, 2.013, 19.513], [9.188, 1.616, 18.299], [0.12, 3.153, 23.694], [7.118, 0.714, 23.754], [1.869, 3.116, 21.74], [6.926, 7.316, 19.281], [5.513, 9.98, 18.06], [3.62, 5.964, 23.752], [7.074, 3.864, 14.849], [8.868, 8.366, 21.743], [5.371, 0.39, 21.935], [8.728, 8.411, 19.516], [3.58, 4.436, 20.131], [5.368, 5.641, 21.936], [5.366, 4.884, 18.17], [7.118, 9.777, 22.229], [6.098, 1.681, 16.766], [1.87, 7.111, 23.323], [5.438, 3.438, 19.608], [1.565, 1.166, 18.739], [0.126, 0.151, 17.793], [8.868, 0.39, 21.94], [8.689, 9.638, 17.829], [5.37, 1.862, 23.323], [0.672, 5.044, 15.54], [8.869, 1.862, 23.324], [5.368, 7.112, 23.325], [7.117, 5.965, 23.749], [7.184, 9.76, 20.046], [5.37, 8.657, 19.529], [2.411, 3.868, 17.806], [0.12, 0.714, 23.75], [1.87, 1.863, 23.323], [8.542, 5.962, 15.904], [9.249, 6.903, 18.326], [1.879, 8.433, 19.549], [7.117, 4.528, 22.224], [0.057, 9.368, 20.05], [0.12, 4.527, 22.224], [8.498, 1.465, 15.205], [7.208, 4.46, 20.158], [7.535, 8.305, 12.963], [8.767, 3.199, 19.544], [1.872, 5.641, 21.933], [7.392, 5.994, 17.752], [3.615, 8.405, 23.695], [8.868, 3.116, 21.741], [2.043, 2.933, 19.542], [8.402, 4.194, 17.85], [0.699, 0.634, 16.021], [3.394, 9.669, 16.112], [6.337, 10.388, 14.426], [9.348, 3.692, 15.785], [3.721, 1.055, 17.183], [8.896, 9.772, 14.392], [3.213, 0.693, 13.428], [6.65, 5.882, 14.582], [6.304, 7.043, 16.387], [0.158, 6.919, 16.582], [0.17, 3.79, 19.958], [0.41, 10.359, 13.069], [1.779, 9.773, 14.678], [0.086, 8.416, 15.117], [4.278, 7.734, 16.123], [4.17, 7.518, 18.376], [3.253, 8.275, 13.825], [1.078, 8.808, 17.751], [5.086, 9.846, 12.611]]}, "structure_after_r2SCAN": {"cell_angstrom": [10.5, 10.5, 29.0], "elements": "Si O O O O O O O O O Si Si O Si O O O O O Si O O Si Si Si O O Si O O O O O Si Si Si Si O O O Si O Si O O Si O Si O O O O O O O Si Si O O Si O Si Si O O Si O O O O O Si Hf Hf O Hf Hf O O O Hf O Hf O O O O O O O O O O O Hf Hf O O O O O O O O O O O Hf O O O Hf O Hf Hf O Hf O O Hf O Hf Hf O O Hf O O Hf O O Hf Hf O Hf O O O Hf O Hf O O Hf O O O O Pm Pm Pm O Lu O Lu O O Lu O Lu O O O Pm", "tags": "01001000000011111010000110011010001111010101011010101011001001100001111011121212221222222221112211222112122112121211121212221112211121211112122111111111111111111111", "positions_angstrom": [[1.001, 0.464, 6.244], [0.974, 9.128, 9.649], [0.733, 9.462, 5.617], [10.414, 1.648, 5.903], [2.332, 5.779, 13.258], [9.079, 9.995, 8.581], [3.467, 5.588, 7.456], [7.79, 6.24, 5.256], [2.524, 7.428, 5.631], [0.857, 7.606, 7.569], [3.625, 1.691, 6.708], [9.263, 5.832, 5.839], [7.905, 2.314, 10.134], [5.263, 6.118, 10.879], [7.857, 4.838, 9.621], [9.863, 8.628, 11.473], [0.255, 6.578, 9.784], [1.061, 4.887, 7.806], [9.028, 1.512, 12.429], [0.24, 6.236, 8.199], [2.949, 3.075, 7.194], [9.174, 3.035, 7.936], [0.988, 7.881, 5.966], [0.583, 7.944, 10.64], [3.974, 3.375, 10.423], [4.939, 6.402, 5.308], [7.831, 2.153, 5.878], [0.104, 1.152, 11.989], [4.864, 4.71, 10.29], [4.55, 7.909, 7.388], [4.839, 2.194, 9.793], [6.599, 3.22, 7.936], [0.977, 0.293, 7.85], [2.572, 4.368, 8.069], [7.908, 2.495, 11.741], [0.101, 10.37, 9.126], [2.65, 2.299, 13.022], [4.29, 6.967, 11.807], [10.41, 6.859, 5.246], [4.65, 5.919, 14.74], [3.802, 6.824, 6.423], [7.512, 9.024, 10.47], [9.294, 2.764, 6.312], [8.679, 6.603, 11.326], [5.089, 1.95, 6.04], [8.327, 8.166, 11.6], [2.661, 3.869, 9.596], [7.906, 3.385, 8.913], [1.101, 2.363, 12.45], [3.947, 0.714, 7.941], [6.504, 2.284, 12.439], [9.305, 6.053, 7.463], [0.089, 0.943, 10.369], [6.349, 5.993, 7.418], [3.573, 3.078, 11.94], [7.934, 5.234, 11.176], [7.565, 9.588, 8.912], [6.233, 4.165, 5.481], [2.904, 3.025, 14.458], [6.339, 5.727, 5.811], [6.504, 0.295, 8.686], [4.966, 0.662, 9.218], [2.891, 7.122, 12.639], [2.498, 0.951, 5.796], [7.126, 8.416, 7.893], [6.422, 2.822, 6.349], [9.533, 4.225, 5.586], [1.812, 7.694, 11.608], [5.722, 7.092, 9.7], [6.498, 5.681, 11.886], [4.627, 10.177, 10.424], [5.906, 7.376, 8.123], [7.386, 1.154, 17.472], [6.492, 2.198, 14.569], [8.55, 4.006, 12.006], [9.04, 7.651, 22.805], [3.492, 6.132, 17.972], [2.036, 8.905, 21.221], [3.73, 10.054, 19.553], [2.039, 0.93, 21.415], [3.789, 10.317, 21.704], [5.538, 8.905, 21.223], [2.772, 5.008, 15.039], [0.292, 6.501, 23.228], [3.788, 3.694, 23.176], [9.039, 6.178, 21.419], [0.289, 8.941, 23.177], [5.537, 3.654, 21.219], [7.285, 3.693, 23.175], [7.288, 8.943, 23.18], [3.79, 1.254, 23.229], [1.894, 6.987, 18.837], [4.086, 2.516, 18.99], [2.636, 6.812, 16.188], [3.789, 5.066, 21.704], [0.289, 10.316, 21.707], [7.052, 2.49, 18.906], [9.369, 1.967, 18.053], [0.289, 3.692, 23.174], [7.288, 1.254, 23.234], [2.039, 3.656, 21.219], [7.048, 7.791, 18.837], [5.77, 10.423, 17.538], [3.79, 6.503, 23.232], [7.223, 4.087, 14.462], [9.038, 8.905, 21.223], [5.541, 0.929, 21.415], [8.844, 8.869, 19.033], [3.722, 4.958, 19.637], [5.538, 6.18, 21.416], [5.544, 5.398, 17.746], [7.288, 10.316, 21.709], [5.738, 2.274, 16.42], [2.04, 7.65, 22.803], [5.586, 3.862, 19.087], [1.704, 1.744, 18.09], [0.22, 0.551, 17.405], [9.038, 0.929, 21.42], [8.814, 10.025, 17.305], [5.539, 2.401, 22.803], [0.753, 5.095, 15.416], [9.039, 2.401, 22.804], [5.538, 7.651, 22.805], [7.287, 6.504, 23.229], [7.356, 10.243, 19.573], [5.574, 9.175, 19.055], [2.757, 4.34, 17.247], [0.289, 1.253, 23.23], [2.04, 2.402, 22.802], [8.624, 6.192, 15.516], [9.362, 7.285, 17.945], [2.097, 8.893, 19.028], [7.287, 5.066, 21.704], [0.229, 9.854, 19.477], [0.29, 5.066, 21.704], [8.145, 1.665, 15.563], [7.36, 4.944, 19.643], [7.61, 8.314, 13.033], [8.934, 3.634, 19.092], [2.042, 6.18, 21.412], [7.493, 6.368, 17.371], [3.785, 8.944, 23.174], [9.038, 3.655, 21.22], [2.21, 3.435, 19.016], [8.524, 4.527, 17.386], [0.391, 0.873, 15.513], [3.612, 10.02, 15.622], [6.421, 10.716, 14.096], [9.324, 3.961, 15.368], [3.84, 1.203, 17.034], [8.888, 10.057, 14.392], [3.093, 0.749, 13.142], [6.771, 6.18, 14.258], [6.453, 7.472, 16.012], [0.258, 7.036, 16.258], [0.338, 4.303, 19.433], [0.334, 10.417, 12.962], [1.724, 9.878, 14.555], [0.02, 8.566, 14.902], [4.386, 8.049, 15.706], [4.242, 8.037, 17.989], [3.304, 8.357, 13.636], [1.437, 9.38, 17.222], [4.89, 9.976, 12.596]]}, "notes_on_the_results": {"known_limit": "Where our DFT code holds a lanthanide's 4f shell in the core, it uses pslibrary's PAW files with an added f projector. That projector was set by agreement with VASP, so a repeat in VASP isn't wholly independent. "}, "run_times": ["melt and quench of 2 cells with the learned potential PET-MAD, 64 runs (164 atoms): 2,799 to 5,466 s each on 4 vCPUs (AMD EPYC, Intel Xeon).", "r²SCAN relaxation in our DFT code, 128 runs (164 atoms): 192 to 1,588 s each on 16 vCPUs (AMD EPYC, Intel Xeon).", "HSE06 single point in our DFT code, 4 runs (164 atoms): 889 to 1,066 s each on 16 vCPUs (Intel Xeon)."]}